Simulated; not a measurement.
{"series": "The Σ13 (320)[001] symmetric tilt boundary in bcc crystals", "what_changes": "the crystal", "about": "These values are gathered from the members' own records, and the series may have further members that aren't given here. A pair of members is compared in the methods that have both. The methods disagree on it if two put it in opposite orders, each by more than any stated margin, and it's otherwise too close to tell if one is within that margin. Signs are counted likewise. A percentage is null where the mean size is within the margin. Agreement between methods doesn't show that they're right.", "quantities": [{"quantity": "the boundary's energy, in J/m²", "methods_and_checks": [{"for": ["Fe"], "about": "DFT at 0 K in the DFT code, on the lowest form that a search with potentials found, but for any that was set aside. The parted faces keep the boundary's repeat, with no larger reconstruction, and may keep part of the boundary. This sort missed its lab check, of clean boundaries in metals. The median of three of our higher-energy boundaries stood for a polycrystal. The energies were measured hot, and ours are at 0 K. Works of separation are unchecked."}, {"for": ["Mo", "Nb", "Ta", "W"], "about": "DFT at 0 K in the DFT code, on the lowest form that a search with potentials found, but for any that was set aside. r²SCAN relaxed it, and PBEsol and RPBE are single points, scaled to their own bulk volumes. The parted faces keep the boundary's repeat, with no larger reconstruction, and may keep part of the boundary. This sort missed its lab check, of clean boundaries in metals. The median of three of our higher-energy boundaries stood for a polycrystal. The energies were measured hot, and ours are at 0 K. Works of separation are unchecked."}, {"for": ["V"], "about": "DFT at 0 K in the DFT code, on the lowest form that a search with potentials found, but for any that was set aside. The parted faces keep the boundary's repeat, with no larger reconstruction, and may keep part of the boundary. This sort missed its lab check, of clean boundaries in metals. The median of three of our higher-energy boundaries stood for a polycrystal. The energies were measured hot, and ours are at 0 K. Works of separation are unchecked."}], "members": [{"member": "Fe", "note": "r²SCAN gives bulk iron a moment of 2.65 μB, where our other three methods give 2.0 to 2.2, so it's the outlier in magnetism, though it's the main method here. The grains are distorted even in their middles (an atom's neighbours lie up to 0.15 Å from their places), so the two boundaries interact. ", "r²SCAN": 1.226, "PBEsol": 1.808, "RPBE": 1.405}, {"member": "Mo", "r²SCAN": 1.925, "PBEsol": 1.874, "RPBE": 1.726}, {"member": "Nb", "r²SCAN": 0.923, "PBEsol": 0.999, "RPBE": 0.904}, {"member": "Ta", "r²SCAN": 1.253, "PBEsol": 1.277, "RPBE": 1.173}, {"member": "V"}, {"member": "W", "r²SCAN": 2.547, "PBEsol": 2.433, "RPBE": 2.276}]}, {"quantity": "the work of separation, in J/m²", "methods_and_checks": [{"for": ["Fe"], "about": "DFT at 0 K in the DFT code, on the lowest form that a search with potentials found, but for any that was set aside. The parted faces keep the boundary's repeat, with no larger reconstruction, and may keep part of the boundary. This sort missed its lab check, of clean boundaries in metals. The median of three of our higher-energy boundaries stood for a polycrystal. The energies were measured hot, and ours are at 0 K. Works of separation are unchecked."}, {"for": ["Mo", "Nb", "Ta", "W"], "about": "DFT at 0 K in the DFT code, on the lowest form that a search with potentials found, but for any that was set aside. r²SCAN relaxed it, and PBEsol and RPBE are single points, scaled to their own bulk volumes. The parted faces keep the boundary's repeat, with no larger reconstruction, and may keep part of the boundary. This sort missed its lab check, of clean boundaries in metals. The median of three of our higher-energy boundaries stood for a polycrystal. The energies were measured hot, and ours are at 0 K. Works of separation are unchecked."}, {"for": ["V"], "about": "DFT at 0 K in the DFT code, on the lowest form that a search with potentials found, but for any that was set aside. The parted faces keep the boundary's repeat, with no larger reconstruction, and may keep part of the boundary. This sort missed its lab check, of clean boundaries in metals. The median of three of our higher-energy boundaries stood for a polycrystal. The energies were measured hot, and ours are at 0 K. Works of separation are unchecked."}], "members": [{"member": "Fe", "note": "r²SCAN gives bulk iron a moment of 2.65 μB, where our other three methods give 2.0 to 2.2, so it's the outlier in magnetism, though it's the main method here. The grains are distorted even in their middles (an atom's neighbours lie up to 0.15 Å from their places), so the two boundaries interact. ", "r²SCAN": 3.92, "PBEsol": 4.42, "RPBE": 3.18}, {"member": "Mo", "r²SCAN": 4.63, "PBEsol": 4.91, "RPBE": 3.99}, {"member": "Nb", "r²SCAN": 3.75, "PBEsol": 3.94, "RPBE": 3.21}, {"member": "Ta", "r²SCAN": 4.13, "PBEsol": 4.23, "RPBE": 3.52}, {"member": "V"}, {"member": "W", "r²SCAN": 5.23, "PBEsol": 5.4, "RPBE": 4.53}]}, {"quantity": "the excess volume, in Å³/Å²", "methods_and_checks": [{"for": ["Fe"], "about": "DFT at 0 K in the DFT code, on the lowest form that a search with potentials found, but for any that was set aside. The parted faces keep the boundary's repeat, with no larger reconstruction, and may keep part of the boundary. This sort missed its lab check, of clean boundaries in metals. The median of three of our higher-energy boundaries stood for a polycrystal. The energies were measured hot, and ours are at 0 K. Works of separation are unchecked."}, {"for": ["Mo", "Nb", "Ta", "W"], "about": "DFT at 0 K in the DFT code, on the lowest form that a search with potentials found, but for any that was set aside. r²SCAN relaxed it, and PBEsol and RPBE are single points, scaled to their own bulk volumes. The parted faces keep the boundary's repeat, with no larger reconstruction, and may keep part of the boundary. This sort missed its lab check, of clean boundaries in metals. The median of three of our higher-energy boundaries stood for a polycrystal. The energies were measured hot, and ours are at 0 K. Works of separation are unchecked."}, {"for": ["V"], "about": "DFT at 0 K in the DFT code, on the lowest form that a search with potentials found, but for any that was set aside. The parted faces keep the boundary's repeat, with no larger reconstruction, and may keep part of the boundary. This sort missed its lab check, of clean boundaries in metals. The median of three of our higher-energy boundaries stood for a polycrystal. The energies were measured hot, and ours are at 0 K. Works of separation are unchecked."}], "members": [{"member": "Fe", "note": "r²SCAN gives bulk iron a moment of 2.65 μB, where our other three methods give 2.0 to 2.2, so it's the outlier in magnetism, though it's the main method here. The grains are distorted even in their middles (an atom's neighbours lie up to 0.15 Å from their places), so the two boundaries interact. ", "r²SCAN": 0.3}, {"member": "Mo", "r²SCAN": 0.2}, {"member": "Nb", "r²SCAN": 0.16}, {"member": "Ta", "r²SCAN": 0.18}, {"member": "V"}, {"member": "W", "r²SCAN": 0.25}]}]}